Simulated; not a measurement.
{"formula": "Sr0.75Ba0.25WO4", "space_group": "I4_1/a", "property": "random alloy", "of": {"alloy": "Sr1-xBaxWO4", "x": 0.25}, "method": {"name": "r²SCAN on a special quasirandom cell of 120 atoms, at 0 K and without the entropy of mixing; the gap is HSE06's without spin–orbit coupling, self-consistent on one k-point, plus what a dense mesh adds in the end members, and with degenerate band edges averaged", "program": "The DFT code, and icet 4.0 for the arrangement", "known_error": "In our tests on 35 oxides of early transition metals to which it gave over 4 eV, HSE06's gap was always wider than the measured one, mostly an edge of absorption, by 1.0 eV on average; in 15 alloys, mostly of tetrahedral semiconductors, its bowing was 0.2 eV off on average."}, "notes": ["A point with no name holds a band edge of an end member, and in the alloy may lie on a valley's slope.", "The gap with spin–orbit coupling is HSE06's, less the 0.05 eV that the coupling takes from the end members' gaps in r²SCAN, in proportion.", "In our tests two codes' mixing energies differed by up to 1.3 meV per atom, which here would be 0.04 eV in the interaction parameter.", "The distances are means over each shared site's 8 nearest atoms.", "Our list of phases has no other structure of this formula, so none was compared.", "Coordinates of k are in the reciprocal axes of the conventional cell."], "structure": {"origin_choice": 2, "cell": {"a": 5.485, "c": 12.124}, "sites": [[{"Sr": 0.75, "Ba": 0.25}, "4a", 0, 0.25, 0.125], ["W", "4b", 0, 0.25, 0.625], ["O", "16f", 0.1372, 0.0165, 0.7065]], "relaxed_in": "r²SCAN", "starting_structure": "one between the relaxed SrWO4 and BaWO4, both begun in the structure of SrWO4, which is a calculated one from the Materials Project"}, "values": {"band_gap_eV": 6.14, "band_gap_with_spin_orbit_eV": 6.09, "gap_type": "direct", "valence_top_at": "Γ", "conduction_bottom_at": "Γ", "gaps_to_the_conduction_edge_at_other_points_eV": {"zone-boundary point k = (0, 0, 1)": 6.22, "near k = (0.36, 0.54, 0)": 6.32, "near k = (0.3, 0.06, 1)": 6.42}, "bowing_at_this_x_eV": 0.05, "end_members_gaps_in_this_structure_eV": {"SrWO4": 6.07, "BaWO4": 6.34}, "mixing_energy_meV_per_atom": 5.5, "interaction_parameter_eV_per_shared_site": 0.176, "formation_energy_eV_per_atom": -2.881, "density_g_per_cm3": 6.33, "volume_Å3_per_atom": 15.2, "volume_above_vegards_law_percent": 0.1, "mean_nearest_neighbour_distances_Å": {"Sr–O": 2.62, "Ba–O": 2.72}}, "ground_state": {"method": "r²SCAN", "program": "dft", "energy_above_hull_meV_per_atom": 5}, "notes_on_the_results": {"notes": ["The structure is the supercell's average, in SrWO4's symmetry, and the atoms lie up to 0.18 Å from its sites. A learned potential took the relaxation's first steps, and DFT finished it.", "The formation energy is relative to fcc Sr (ferromagnetic in r²SCAN, unlike the real metal; the moments lower it by about 8 meV per atom), bcc Ba, bcc W and O₂ molecules."]}, "run_times": {"this_property": ["r²SCAN single point, 7 runs (12 atoms): from 3 s (32 k-points) to 10 s (80 k-points) on 4 vCPUs (AMD EPYC), summing to 52 s.", "r²SCAN relaxation, 2 runs (12 atoms, 5 steps): 6 s (75 k-points) and 9 s (4×4×4 k-mesh) on 4 vCPUs (AMD EPYC).", "r²SCAN relaxation (120 atoms, 2×2×2 k-mesh, 4 steps): 94 s on 16 vCPUs (AMD EPYC).", "r²SCAN single point with band energies, 6 runs (12 atoms): from 6 s (75 k-points, bands at 3 k-points) to 12 s (75 k-points, bands at 49 k-points) on 4 vCPUs (AMD EPYC), summing to 50 s.", "r²SCAN single point with band energies (120 atoms, 1 k-point, bands at 8 k-points): 59 s on 16 vCPUs (AMD EPYC).", "r²SCAN+SOC single point with band energies, 3 runs (12 atoms): from 7 s (32 k-points, bands at 6 k-points) to 13 s (10 k-points, bands at 4 k-points) on 4 vCPUs (AMD EPYC), summing to 31 s.", "The learned potential PET-MAD, first guess at the structure, which DFT may not use (12 atoms): 15 s on 4 vCPUs (AMD EPYC).", "The learned potential PET-MAD, relaxations of the shaken end members, with the choice of their supercell (120 atoms): 71 s on 4 vCPUs (AMD EPYC).", "HSE06 single point with band energies, 4 runs (12 atoms, bands at 4 k-points): from 11 s (32 k-points) to 19 s (10 k-points) on 16 vCPUs (AMD EPYC), summing to 60 s.", "icet and the learned potential PET-MAD, search for a special quasirandom structure, and its relaxation to start DFT from (120 atoms): 77 s on 4 vCPUs (AMD EPYC).", "HSE06 single point with unfolded bands (120 atoms, 1 k-point, bands at 4 k-points): 44 min on 16 vCPUs (AMD EPYC).", "Together these used 13 vCPU-hours.", "Of these, the runs added for a random alloy's supercell (methods run: r²SCAN, a learned potential, HSE06, r²SCAN+SOC) used 13 vCPU-hours.", "A calculation may also rest on runs that weren't added for it.", "Its runs, timed or not, include those on its pure end members."]}}